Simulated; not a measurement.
{"property": "capture of carriers at a defect's level", "host": "monoclinic ZrO₂", "formula": "ZrO2", "space_group": "P2_1/c", "defect": "As on a site of Zr", "symbol": "As_Zr", "level": "(-2/-3)", "series": ["Capture at the levels of As_Zr in monoclinic ZrO₂", "Capture at the (-2/-3) level of As_Zr in monoclinic ZrO₂, alone and with a neighbouring defect", "Capture at the (-2/-3) level of defects on a site of Zr in monoclinic ZrO₂", "Capture at the (-2/-3) level of As on a cation's site, in several hosts"], "method": "Every value is calculated by DFT, and not measured, in our plane-wave PAW DFT code. Each is under its method's name: the screened hybrid HSE06; DD-r²SCAN, which is r²SCAN with a share of 1/ε∞ = 0.206 of unscreened exact exchange; the middle-range hybrid HISS; or plain r²SCAN, whose gap is too narrow. The cell has 144 sites, on r²SCAN's lattice, with one mean-value k-point and smooth cutoffs centred on 510 eV (HSE06 and HISS) and 540 eV (DD-r²SCAN and r²SCAN). Each charge's start came from a search of many sites, shapes and spins in r²SCAN and HSE06. HSE06 relaxed those starts. To find two states that a downhill path joins, one charge's structure is then given the other charge and relaxed. Each method relaxed both states at those spins, and followed each along the line through the minima, with closed shells kept unpolarised. Lower electronic states were searched for at both minima's structures, and not at the other points. The points take a looser SCF tolerance than the default, which moved a test's energy by under 0.2 meV. Where the carrier leaves its orbital on the defect, the difference of the two curves is extended as a straight line. Levels have Kumagai and Oba's correction (Phys. Rev. B 89, 195205), and count from that method's own band edges. The ions beyond the cell are added, as a second vibration that a point charge displaces, to the relaxation energies, Huang–Rhys factors, light, barriers and cross-sections. Cross-sections follow Alkauskas, Yan and Van de Walle (Phys. Rev. B 90, 075202), on each method's anharmonic curves. All take HSE06's electron–phonon coupling with the bands within 26 meV of the edge, uncorrected for the cell's charge, and a point charge's Sommerfeld factor at HSE06's harmonic mean mass. That analysis is by our own code. There is no spin–orbit coupling, dispersion term, vibrational entropy or narrowing of the gap by vibrations.", "lab_check": {"result": "This kind missed most of the marks that were set before it was compared with measurements. Only its levels passed. The figures are HSE06's, mostly for Si, Ge and GaN, and no gate oxide or silicon nitride was checked.", "levels": "Passed in HSE06 and DD-r²SCAN, and missed in the other two. 55 of 57 were found, and missed by 0.13 eV on average (10% of the gap), and by up to 0.67. DD-r²SCAN's missed by 0.13, HISS's by 0.18 and r²SCAN's by 0.28. Differences within a host missed by 0.14 eV, which is 90% of their mean size, though those over 0.2 eV had the right sign in 93% of pairs. The only three in oxides (Ga₂O₃ and ZnO) were all about 0.4 eV too shallow (34 to 71% of their depth). HSE06's gaps of GaN and AlN are 8% too narrow, and the other hybrids' 5 to 16% too wide. Oxides' gaps may be further off.", "relaxation_energies": "Missed. 20 were too large by 0.17 eV on average (53% of the measured mean), as an offset and not a factor, and the other hybrids' were larger still. In GaN about 0.07 eV of that comes from how the measured ones are defined. Changes within a host were good to 28%, and those over 0.1 eV had the right sign in 96% of pairs. Ten phonon energies were 37% too low, largely as they leave out the ions beyond the cell.", "light": "Missed. All 16 energies were too low, by 0.45 eV on average (17%; DD-r²SCAN's missed by 12% and HISS's by 11%) and by up to 1.3 in ZnO, though changes over 0.2 eV within a host all had the right sign. Ten widths in GaN were within 11% on average, but their order was unreliable.", "cross_sections": "Missed badly. 30 of 44 got a value. The 16 that release under three times their relaxation energy were off by a median factor of 10, and by up to 10⁵. The other 14 were off by a median factor of about 6,000, and by up to 10¹⁰ or more, nearly all too low, as were all 7 at attractive centres.", "barriers": "Missed. The cross-sections' own had a value for only 11, which missed by 0.02 eV on average, or as much as their size. Of the 16 classical barriers on the curves, 8 were under 0.1 eV, and the rest were 0.12 to 2.3 eV. So a high barrier or a small cross-section here doesn't show that the real capture is slow."}, "known_error": "A random sample, of 69 levels of 25 defects, was repeated in HSE06 in a cell about twice as large, at one k-point. In gaps over 2 eV the levels moved by 0.3% of the gap on average, the relaxation energies by 1.5% of their mean and the barriers by 5% of theirs. In narrower gaps those were 1.3%, 7% and 27%, the last mostly in a few cases. Cross-sections typically moved under twofold, but at worst by over 10⁵ (in Ge). By the later, fuller set of those repeats, about one in nine distances between the minima, and one in seven Huang–Rhys factors, moved by 10% or more. Searching 26 crossings in all coordinates changed their barriers by about 20% of their mean, and lowered 5 by over 0.1 eV. In a small cell, VASP's HSE06 repeated 172 sums of the two relaxation energies to 0.3% of their mean in the wider gaps, and to 0.5% in the narrower. In one more it ended in another electronic state, and was 55% higher. A barrier that rests on an extended curve is rough. Searching 47 defects again, with three times the random moves, found a state that was over 0.1 eV lower at 5 of their 154 stable charges (3%), all in oxides.", "definitions": "Q is the mass-weighted distance along the straight line from the higher charge's minimum (x = 0) to the lower's (x = 1). A charge's relaxation energy is its energy at the other's structure above its own minimum. Its phonon energy is from the cell's curvature along Q about that minimum, and its Huang–Rhys factor counts the phonons in its relaxation. A barrier on the curves is the least classical energy at which the two states meet, with the carrier at its band's edge. Tunnelling or a crossing off the line can make a real activation energy far lower, and a repulsive centre's field adds to it. Marcus's is (released − λ)²/4λ, for the mean relaxation energy λ, where the two are within twofold. A capture is inverted if it releases more than the final charge's relaxation energy. Light's energies are vertical ones, between the level and that band's edge. They're given where they lie in the gap and both charges keep the carrier on the defect, and don't show that it glows. A width is at half height, for a Gaussian. It takes one vibration along the line for all those in the cell, and so is narrower than they would give wherever soft and stiff ones both take part. A cross-section is for direct capture by many phonons alone, into one final structure, and is the coefficient over √(3kT/m), with the density-of-states mass. It leaves out capture through excited or hydrogen-like states, other vibrations, Auger capture and light, so a real one can be far larger. The carrier is taken to be in its band, though many oxides trap holes by themselves. A host's atom between the sites, with an empty site beside it, has sometimes just swung aside by about 1 Å, with its bonds whole. A small v is a vacancy.", "notes_with_values_in_HSE06_unless_they_name_another_method": ["In this host HSE06 traps a hole with no defect, about 0.18 eV from its band's edge. So a defect binds one only by as much as its level is deeper than that.", "Some of these results are doubtful; see the notes after them."], "band_gap_eV": {"HSE06": 5.29, "DD-r²SCAN": 6.01, "HISS": 6.14, "r²SCAN": 4.15}, "level_above_valence_band_eV": {"HSE06": 4.86, "DD-r²SCAN": 5.33, "HISS": 5.64, "r²SCAN": 4.04}, "distance_between_the_minima_u½Å": {"HSE06": 3.19, "DD-r²SCAN": 3.21, "HISS": 3.26, "r²SCAN": 3.11}, "longest_move_of_an_atom_Å": {"HSE06": 0.24, "DD-r²SCAN": 0.23, "HISS": 0.24, "r²SCAN": 0.24}, "part_of_each_relaxation_energy_from_ions_beyond_the_cell_eV": 0.27, "states": [{"charge": -2, "net_spin_μB": 1, "structure_in_HSE06": "One As lies 0.59 Å from a 7-fold site of Zr, with 2 O at 1.84 Å.", "relaxation_energy_eV": {"HSE06": 1.16, "DD-r²SCAN": 1.2, "HISS": 1.28, "r²SCAN": 1.05}, "phonon_energy_meV": {"HSE06": 27, "DD-r²SCAN": 28, "HISS": 28, "r²SCAN": 25}, "Huang_Rhys_factor": {"HSE06": 36.0, "DD-r²SCAN": 37.0, "HISS": 39.0, "r²SCAN": 34.0}}, {"charge": -3, "net_spin_μB": 0, "structure_in_HSE06": "One As lies 0.73 Å from a 7-fold site of Zr, with 4 O at 1.90 to 2.46 Å and 1 Zr at 2.83 Å.", "relaxation_is_a_rough_one_from_an_extended_curve_in": "r²SCAN", "relaxation_energy_eV": {"HSE06": 1.06, "DD-r²SCAN": 1.11, "HISS": 1.2, "r²SCAN": 0.91}, "phonon_energy_meV": {"HSE06": 30, "DD-r²SCAN": 31, "HISS": 32, "r²SCAN": 29}, "Huang_Rhys_factor": {"HSE06": 29.0, "DD-r²SCAN": 30.0, "HISS": 33.0, "r²SCAN": 25.0}}], "electron_capture": {"reaction": "As_Zr(-2) + e⁻ → As_Zr(-3)", "centre": "repulsive", "energy_released_eV": {"HSE06": 0.43, "DD-r²SCAN": 0.68, "HISS": 0.5, "r²SCAN": 0.11}, "barrier_on_the_curves_eV": {"DD-r²SCAN": 0.06}, "Marcus's_barrier_eV": {"HSE06": 0.1, "DD-r²SCAN": 0.05, "HISS": 0.11, "r²SCAN": 0.19}, "absorbed_light_that_frees_the_carrier_eV": {"HSE06": 1.59, "DD-r²SCAN": 1.88, "HISS": 1.78, "r²SCAN": 1.17}, "direct_multiphonon_cross_section_at_300_K_cm²": {"HSE06": 2.9e-19, "DD-r²SCAN": 3.5e-18, "HISS": 2.3e-19, "r²SCAN": 6.8e-21}, "its_range_among_the_hybrids_in_decades": 1.2, "in_HSE06": {"coupling_eV_per_u½Å": 0.049, "coupling_taken_at": "As_Zr(-3)", "Sommerfeld_factor_at_300_K": 0.00028, "coefficient_at_300_K_cm³_per_s": 2e-12, "cross_section_cm²": {"150 K": 3.8e-21, "450 K": 2.3e-18}, "its_activation_energy_near_300_K_eV": 0.14}}, "hole_capture": {"reaction": "As_Zr(-3) + h⁺ → As_Zr(-2)", "centre": "attractive", "energy_released_eV": {"HSE06": 4.86, "DD-r²SCAN": 5.33, "HISS": 5.64, "r²SCAN": 4.04}, "barrier_rests_on_an_extended_curve_in": "HSE06, DD-r²SCAN, HISS and r²SCAN", "barrier_on_the_curves_eV": {"HSE06": "over 2.5", "DD-r²SCAN": "over 2.5", "HISS": "over 2.5", "r²SCAN": "over 2.5"}, "Marcus's_barrier_eV": {"HSE06": "over 2.5", "DD-r²SCAN": "over 2.5", "HISS": "over 2.5", "r²SCAN": 2.37}, "emitted_light_eV": {"HSE06": 3.7, "DD-r²SCAN": 4.13, "HISS": 4.36, "r²SCAN": 2.99}, "its_width_at_0_K_eV": {"HSE06": 0.5, "DD-r²SCAN": 0.51, "HISS": 0.52, "r²SCAN": 0.48}, "doubts_on_the_cross_section": "In HSE06 the capture releases over three times its relaxation energy, where one vibration gives far too little, and other routes usually take over. An attractive centre often captures much faster through its hydrogen-like states.", "direct_multiphonon_cross_section_at_300_K_cm²": {"HSE06": "under 1e-24", "DD-r²SCAN": "under 1e-24", "HISS": "under 1e-24", "r²SCAN": "under 1e-24"}, "in_HSE06": {"coupling_eV_per_u½Å": 0.018, "coupling_taken_at": "As_Zr(-3)", "Sommerfeld_factor_at_300_K": 39.0}}, "agreement_between_methods": {"the_level_lies": {"in the gap's upper half": "HSE06, DD-r²SCAN, HISS and r²SCAN"}, "the_lower_barrier_on_the_curves_is": {"the electron's": "HSE06, DD-r²SCAN, HISS and r²SCAN"}, "the_electron's_capture_is": {"not inverted": "HSE06, DD-r²SCAN, HISS and r²SCAN"}, "the_hole's_capture_is": {"inverted": "HSE06, DD-r²SCAN, HISS and r²SCAN"}, "range_of_λ_among_the_hybrids_as_percent_of_its_mean": 11}, "atoms_in_HSE06": {"orbital_that_takes_the_carrier": "By Löwdin's projections at x = 0.5 and one k-point, which can make like atoms differ, it has 54% on As1 (mostly p) and 11% on Zr1 (mostly d), and 2% on the half of the atoms that is furthest from the defect.", "bonds_and_near_distances_that_change_most_Å_from_-2_to_-3": ["Zr1–As1 3.158 → 2.833", "Zr1–O9 2.136 → 2.258", "Zr3–O4 2.168 → 2.078", "O1–As1 1.836 → 1.924", "Zr1–O7 2.280 → 2.360", "O8–Zr2 2.325 → 2.263"], "columns": "atom | place at x = 0, in Å from the defect's middle | move to x = 1, in Å | moments at x = 0 and 1, in μB | Bader charges likewise", "nearest_atoms": ["As1 | 0.00 0.00 0.00 | -0.04 -0.03 -0.23 | 0.57 0.00 | 1.35 0.90", "O1 | 1.47 0.92 0.61 | 0.01 -0.03 -0.10 | 0.03 0.00 | -1.33 -1.32", "O2 | 0.77 -1.64 -0.30 | -0.06 -0.13 0.12 | 0.06 0.00 | -1.33 -1.32", "O3 | -1.28 1.67 -1.21 | 0.01 0.03 0.02 | 0.03 0.00 | -1.34 -1.35", "O4 | -1.70 -1.21 -1.42 | -0.13 -0.06 0.03 | 0.02 0.00 | -1.36 -1.36", "O5 | 0.39 -0.75 2.47 | -0.05 0.04 0.07 | 0.03 0.00 | -1.28 -1.27", "Zr1 | -0.03 -2.20 -2.26 | 0.04 0.11 0.09 | 0.03 0.00 | 2.71 2.58", "O6 | 1.22 -0.75 -3.01 | 0.13 -0.09 -0.12 | 0.02 0.00 | -1.35 -1.35", "Zr2 | -2.26 0.41 -2.66 | 0.04 -0.02 0.01 | 0.01 0.00 | 2.72 2.69", "Zr3 | -2.64 -2.58 -0.02 | -0.01 -0.01 0.01 | 0.01 0.00 | 2.73 2.72", "O7 | -1.11 -3.78 -1.03 | -0.01 -0.02 0.01 | 0.00 0.00 | -1.39 -1.39", "O8 | -1.12 -1.15 -3.94 | 0.01 0.04 0.03 | 0.00 0.00 | -1.39 -1.39", "O9 | -0.69 -3.69 -3.65 | -0.01 0.03 0.01 | 0.00 0.00 | -1.39 -1.40"]}, "curves_in_HSE06": {"columns": "x | Q in u½Å | the cell's energy in eV above its own minimum, of As_Zr(-2) | of As_Zr(-3). Brackets mark a point that the curve leaves out, as one charge's electrons are changing their state there or before it, and a dash one that wasn't obtained.", "points": ["-1.85 | -5.90 | 2.651 | –", "-1.25 | -4.00 | 1.345 | –", "-0.82 | -2.62 | 0.603 | (1.626)", "-0.40 | -1.28 | 0.141 | (1.224)", "0.00 | 0.00 | 0.000 | 0.792", "0.25 | 0.80 | 0.055 | 0.499", "0.50 | 1.59 | 0.219 | 0.243", "0.75 | 2.39 | 0.496 | 0.066", "1.00 | 3.19 | 0.889 | 0.000", "1.37 | 4.37 | 1.692 | 0.170", "1.69 | 5.39 | 2.593 | 0.622", "2.01 | 6.41 | 3.731 | 1.418", "2.34 | 7.46 | (5.176) | 2.615"]}, "host_crystal": {"primitive_cell_Å": ["5.1534 0.0000 -0.0098", "0.0000 5.2249 0.0000", "-0.8617 0.0000 5.2606"], "supercell_matrix": [[-1, -2, -1], [1, -2, 1], [-2, 1, 1]], "nearest_image_Å": 12.5, "means_over_directions_in_r²SCAN": {"optical_permittivity": 4.86, "static_permittivity": 20.1, "mean_longitudinal_optical_phonon_meV": 87}, "masses_of_one_band_and_valley_in_HSE06": {"electron": {"density_of_states": 3.1, "harmonic_mean": 1.4}, "hole": {"density_of_states": 3.3, "harmonic_mean": 2.6}}}, "notes_on_the_results": {"notes_with_values_in_HSE06_unless_they_name_another_method": ["As_Zr(-2) is never the lowest charge (a negative U), by at least 0.35 eV: -1 and -3 are equal at 5.20 eV from the valence band's edge.", "The search for starts, in HSE06 or r²SCAN, met a state well under its own lowest As_Zr(-3), at this charge or another, in which the host had rearranged further or another defect had formed. That state wasn't taken as a start.", "At the other charge's structure As_Zr(-3) has a lower electronic state than the one whose values are given: by 0.06 eV in DD-r²SCAN (net spin 0 μB) and 0.07 eV in HISS (net spin 0 μB)."]}, "run_times": ["HSE06 relaxation and search for lower electronic states in our DFT code, 3 runs (144 atoms): 25 to 33 s each on one H100.", "HSE06 in our DFT code: both charges' relaxations, the points of both curves, and the searches for lower electronic states (144 atoms): 174 s on one H100.", "HSE06 relaxation of the perfect supercell, and band edges in the primitive cell, in our DFT code (144 atoms): 16 s on one H200.", "HSE06 electron–phonon couplings with the band edges in our DFT code (144 atoms): 57 s on one H100.", "DD-r²SCAN in our DFT code: both charges' relaxations, the points of both curves, and the searches for lower electronic states (144 atoms): 222 s on one H100.", "DD-r²SCAN relaxation of the perfect supercell, and band edges in the primitive cell, in our DFT code (144 atoms): 24 s on one H200.", "HISS in our DFT code: both charges' relaxations, the points of both curves, and the searches for lower electronic states (144 atoms): 338 s on one H100.", "HISS relaxation of the perfect supercell, and band edges in the primitive cell, in our DFT code (144 atoms): 33 s on one H200.", "r²SCAN in our DFT code: both charges' relaxations, the points of both curves, and the searches for lower electronic states (144 atoms): 993 s on 32 vCPUs (AMD EPYC 9755).", "r²SCAN relaxation of the perfect supercell, and band edges in the primitive cell, in our DFT code (144 atoms): 12 s on 32 vCPUs (AMD EPYC)."]}